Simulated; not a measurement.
{"formula": "YMgInS4", "space_group": "Imma", "property": "point defect", "of": {"defect": "interstitial H"}, "method": {"name": "r²SCAN supercell at one k-point, searched from several starting structures in PBEsol, corrected for its size, and set against HSE06's band edges", "program": "VASP 6.6.1, with our DFT code for the band edges and the permittivity, and pydefect 0.10.1 for the correction", "known_error": "Hydrogen's levels were 0.07 eV from measured ones on average in eight semiconductors; formation energies were 0.5 eV off for Schottky and Frenkel pairs, nearly all in halides, and a like calculation of neutral oxygen vacancies was 0.8 eV off."}, "notes": ["Charges from +1 to −1 were calculated, in a supercell of 56 atoms whose images lie 11.0 Å apart. There, at one mean-value k-point, away from Γ, VASP relaxed twelve defect structures with PBEsol, and then, with r²SCAN, the best at each charge that the defect held. A relaxation stops, often at its first step in the second functional, once it is predicted to gain under 4 meV more in the first or 8 meV in the second, and that gain is counted. One that runs out of steps may have up to 50 meV left. The size correction (after Kumagai and Oba) uses a static permittivity of 12.4 to 12.7 by axis.", "Only its likeliest places were calculated, so a lower one may have been missed. Only the nearest neighbours are listed, so longer bonds may be left out.", "The remaining notes are on the crystal's structure and ground state.", "The gap in r²SCAN is typically 20 to 30% too narrow, by our tests."], "caution": "Some of these results are doubtful; see the notes after them.", "structure": {"cell": {"a": 7.718, "b": 7.772, "c": 10.917}, "sites": [["Y", "4a", 0, 0, 0], ["Mg", "4c", 0.25, 0.25, 0.25], ["In", "4e", 0, 0.25, 0.6317], ["S", "8h", 0, 0.0213, 0.2485], ["S", "8i", 0.2446, 0.25, 0.0089]], "relaxed_in": "r²SCAN", "starting_structure": "a calculated one from the Alexandria database"}, "values": {"host_band_gap_eV": 1.72, "stable_charges": [1, 0], "transition_levels": [{"charges": "+1/0", "above_valence_band_eV": 1.7, "below_conduction_band_eV": 0.02, "kind": "shallow donor"}], "formation_energy_with_fermi_level_at_valence_band_top_eV": {"+1": -0.42, "0": 1.28}, "formation_energy_with_fermi_level_in_mid_gap_eV": 0.44, "growth_for_these_energies": {"favours_the_defect": "most", "chemical_potentials_from_elements_at_0_K_eV": {"H": -0.71}, "in_equilibrium_with": ["H₂ gas at 1000 K and 1 bar"]}}, "ground_state": {"method": "r²SCAN", "program": "our DFT code", "energy_above_hull_meV_per_atom": 28, "magnetic_order": "none"}, "notes_on_the_results": {"notes": ["Aligned by the mean electrostatic potential, HSE06's valence-band top lies 0.41 eV below r²SCAN's, and its conduction-band bottom 0.10 eV above r²SCAN's, whose gap is 1.21 eV with the supercell's settings. Unless it is said below, a deep level stays put while those edges move, so its depth changes by that edge's shift.", "The level (+1/0) is shallow: no deeper state of its electron was found by a search that began in PBEsol, and a hydrogen-like model with a calculated band mass of 0.23 free-electron masses binds it by roughly 0.02 eV.", "At a charge of +1, it has 1 S at 1.37 Å.", "With the Fermi level at the valence-band top, the formation energy is 3.81 eV at a charge of −1. By these runs that charge is never stable, and in a larger cell the defect may not keep it.", "H₂ is taken as no richer than at 1000 K and 1 bar, and all else is at 0 K. Steam and hydrogen's other gaseous compounds are counted only as solids at 0 K, so in a crystal that hydrogen reduces easily the true formation energy is higher. With the Fermi level less than 0.42 eV above the valence-band top its energy is below zero, so it would form until it had pushed the Fermi level back."]}, "run_times": {"this_property": ["Our DFT code, r²SCAN single point (14 atoms, 3×3×3 k-mesh): 11 s on 4 vCPUs (Intel Xeon).", "Our DFT code, HSE06 single point (14 atoms, 48 k-points): 53 s on 16 vCPUs (Intel Xeon).", "Our DFT code, r²SCAN single point with band energies (14 atoms, 4×4×4 k-mesh, bands at 4 k-points): 18 s on 4 vCPUs (Intel Xeon).", "Our DFT code, r²SCAN DFPT Γ-point phonons, permittivity and Born charges with their ground state (14 atoms, 4×4×4 k-mesh, 5×5×5 k-mesh for the density and further k-points of its own for the field's response): 68 s on 16 vCPUs (AMD EPYC).", "pydefect, finite-size charge corrections, 12 runs: 2 to 3 s each on 4 vCPUs, summing to 26 s.", "Its runs, timed or not, include those on the perfect crystal, and any on an element, but not those behind its hull of competing phases."]}}